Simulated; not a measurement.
{"material": "amorphous Si₂₈Ge₁₉Se₄₀S₁₃", "nominal_atomic_percent": {"Ge": 19.0, "S": 13.0, "Se": 40.0, "Si": 28.0}, "how_its_cells_were_made": "A learned potential (a NEP) cooled 6 melts of about 100 atoms (starting temperature 1200 K) at 0.7 K/ps, under 0.3 GPa, and another, PET-MAD, annealed them. VASP, in r²SCAN+rVV10 without spin, then relaxed each glass's atoms and volume at 0 K. The melts were cooled under a load, which was chosen to bring six trial glasses near their measured densities. So fast a quench leaves more disorder than a real glass has, and the composition may really crystallise or unmix.", "cell": "Number 6 of 6. One cell's values scatter about the glass's.", "atoms_in_the_cell": {"Ge": 19, "S": 13, "Se": 40, "Si": 28}, "structure": {"method": "A learned potential's quench, last relaxed in r²SCAN+rVV10 by our DFT code.", "cubic_cell_side_angstrom": 14.099, "positions_angstrom": {"Ge": [[0.11, 10.65, 4.33], [4.37, 5.83, 8.92], [2.3, 11.61, 11.31], [3.77, 10.52, 3.21], [13.39, 9.36, 13.1], [3.15, 1.65, 10.07], [13.32, 8.69, 3.18], [5.03, 7.55, 0.5], [3.71, 3.39, 7.38], [1.87, 5.25, 9.79], [0.62, 13.25, 0.11], [2.44, 2.26, 0.73], [0.0, 11.97, 2.16], [10.46, 11.61, 5.73], [12.81, 11.35, 6.2], [0.2, 6.22, 11.4], [10.9, 9.82, 13.36], [0.17, 11.58, 12.46], [3.22, 13.84, 11.56]], "S": [[7.08, 10.84, 13.33], [6.75, 6.53, 5.06], [9.79, 1.61, 5.64], [10.59, 0.12, 8.65], [8.35, 2.97, 8.44], [6.29, 10.27, 9.7], [12.98, 2.82, 9.99], [12.29, 5.18, 3.73], [9.64, 10.86, 7.72], [7.22, 1.1, 3.14], [7.43, 7.22, 8.15], [9.17, 13.79, 0.96], [7.09, 6.93, 1.54]], "Se": [[10.65, 7.83, 5.65], [3.86, 10.22, 12.38], [1.82, 6.97, 0.91], [4.17, 7.98, 3.03], [4.46, 1.79, 5.7], [4.62, 13.07, 0.77], [1.92, 10.49, 1.31], [3.89, 7.72, 7.31], [1.8, 4.28, 4.24], [8.07, 4.71, 11.54], [5.08, 7.07, 10.97], [6.61, 1.82, 13.59], [7.4, 13.66, 7.61], [13.24, 0.94, 13.79], [4.15, 2.28, 2.36], [2.12, 3.38, 11.43], [2.25, 11.18, 9.01], [9.01, 12.32, 10.97], [6.24, 10.05, 6.01], [9.89, 1.7, 11.73], [13.14, 12.7, 10.67], [1.62, 1.74, 8.18], [11.92, 6.19, 10.94], [13.12, 9.85, 8.01], [11.74, 11.37, 1.27], [7.3, 11.49, 2.71], [9.33, 3.38, 0.98], [13.19, 4.3, 0.4], [1.29, 0.53, 4.24], [13.8, 13.26, 7.19], [2.27, 10.61, 5.17], [10.38, 8.0, 0.89], [0.09, 6.71, 6.46], [5.15, 2.35, 9.2], [4.82, 5.02, 0.04], [5.54, 13.4, 11.25], [11.2, 4.65, 7.42], [8.61, 8.41, 11.28], [0.64, 8.52, 11.32], [11.88, 0.24, 3.16]], "Si": [[7.56, 9.72, 4.16], [2.86, 4.2, 13.52], [11.2, 9.41, 2.44], [10.14, 13.83, 4.67], [0.03, 11.72, 8.84], [2.86, 2.23, 4.18], [7.7, 10.49, 11.27], [8.49, 13.46, 2.97], [0.42, 8.73, 1.09], [0.41, 3.64, 8.73], [8.48, 3.0, 12.99], [6.46, 7.79, 3.33], [9.13, 12.64, 8.71], [13.4, 4.57, 6.87], [9.05, 1.13, 7.6], [0.86, 5.44, 13.62], [9.44, 3.38, 10.26], [13.6, 1.77, 3.49], [13.67, 3.81, 4.68], [6.73, 8.17, 9.94], [9.91, 9.64, 4.39], [5.28, 11.91, 12.94], [0.06, 2.37, 1.23], [11.5, 4.34, 9.68], [12.66, 7.04, 4.76], [6.03, 7.83, 6.62], [8.04, 1.49, 1.22], [2.84, 0.09, 13.91]]}}, "density": {"method": "The volume that VASP's r²SCAN+rVV10 gave after the learned potential's quench.", "known_error": "It was about 4% under the measured density in 32 chalcogenide glasses and films.", "g_per_cm3": 3.4}, "thermal_conductivity": {"method": "Calculated by the harmonic theory of Allen and Feldman, in r²SCAN+rVV10 without spin, by our plane-wave PAW DFT code. That relaxed the cell's atoms again at its volume, to 0.003 eV/Å, and found its force constants by perturbation theory, at 300 eV and Γ. They were interpolated to 4×4×4 wavevectors, with the long-ranged forces of the Born charges. A mode's diffusivity sums its couplings to the others by the heat flux, and we gave that sum's delta function a Gaussian's standard deviation of 0.58 meV, which is four spacings of the lower half of the modes. The modes have Bose–Einstein statistics, and the structure is frozen at every temperature. Anharmonicity, the long free paths of sound waves, any electrons' heat and a film's interfaces are left out.", "known_error": "It usually reads low, and it failed its check on changes. For about 35 chalcogenide glasses and films at room temperature, it gave a median of about 0.75 of the measured value, and 0.6 to 1.15 for eight in ten. Most bulk selenides read about 0.7, as did Ge₂Sb₂Te₅, the best-measured film, while one laboratory's films and two Te-rich glasses mostly read high. It followed the changes among bulk Ge–Ga–Se glasses, but among like tellurides it did worse than assuming none. Other temperatures are unchecked, and many such glasses soften or crystallise below 600 K.", "at_300_k_w_per_m_k": 0.183, "along_x_y_and_z_at_300_k_w_per_m_k": [0.143, 0.173, 0.233], "by_temperature_w_per_m_k": {"100 K": 0.15, "150 K": 0.167, "200 K": 0.175, "250 K": 0.18, "300 K": 0.183, "400 K": 0.186, "500 K": 0.188, "600 K": 0.189}}, "dielectric_response": {"method": "Perturbation theory in r²SCAN+rVV10 by our DFT code, on one shifted k-point, with the ions' part from the harmonic modes at Γ. One soft mode can dominate that part in a cell.", "known_error": "These weren't checked against measurements, and defect levels in a quenched cell's gap can inflate them. In 99 chalcogenide cells the electronic constant was a median 6% above that of a method in VASP, and the static one 9%.", "electronic_dielectric_constant": 6.37, "static_dielectric_constant": 8.59, "mean_born_charges_e": {"Ge": 1.17, "S": -1.5, "Se": -1.36, "Si": 1.85}}, "run_times": ["r²SCAN+rVV10 relaxation, perturbation theory with a field and Allen–Feldman sums in our DFT code (100 atoms): 645 s on 16 vCPUs (AMD EPYC)."]}